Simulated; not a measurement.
{"formula": "CoNi6Pd", "space_group": "P4/mmm", "property": "magnetic ground state among collinear orders", "method": {"name": "r²SCAN", "program": "dft", "known_error": "On metals of V to Ni other than oxides and halides in our tests, it told rightly whether a magnet has a net moment or is an antiferromagnet in 82 of 96, made strong magnets' net moments 14% too large on average, and gave moments to 13 of 22 that have no magnetic order. Its competing phases and elements may have used any of our builds. Put on one zero, their energies agreed within 0.13 meV per atom in nine of ten, but about one magnetic run in fifty ended in another state."}, "notes": ["The moments are spins alone, and a site's is that within a sphere whose radius is about 0.4 of its atom's shortest bond.", "A label such as Ni1 counts that element's sites, in the structure's order.", "Moments that are too large can reverse the polarisation's sign, as they do in iron.", "r²SCAN puts the magnetic metals Cr, Fe and Co too low in energy beside many of their compounds, so one that has been made can seem unstable, most of all where that element is among its competing phases.", "In our tests r²SCAN made most magnetic metals' net moments too large, a few by over half. A weak moment can be several times too large, and even a large one may not be real."], "caution": "Some of these results are doubtful; see the notes after them.", "structure": {"cell": {"a": 3.571, "c": 7.003}, "sites": [["Co", "1a", 0, 0, 0], ["Ni", "1c", 0.5, 0.5, 0], ["Ni", "1d", 0.5, 0.5, 0.5], ["Ni", "4i", 0, 0.5, 0.2369], ["Pd", "1b", 0, 0, 0.5]], "relaxed_in": "r²SCAN", "starting_structure": "a calculated one from the Alexandria database"}, "values": {"magnetic_order": "ferromagnetic", "kind_of_order_is_decided_in_this_method": true, "net_moment_μB_per_formula_unit": 6.66, "magnetisation_T": 0.87, "site_moments_μB": {"Co": 2.1, "Ni1": 0.79, "Ni2": 0.79, "Ni3": 0.83, "Pd": 0.22}, "spin_polarisation_at_fermi_level_percent": -70, "list_of_orders": [{"order": "parallel spins", "energy_meV_per_magnetic_atom": 0}, {"order": "spins opposed in none of the Co–Ni3 pairs at 2.44 Å, none of the Ni3–Ni3 pairs at 3.31 Å and all at 3.68 Å (0.8 μB on only 5/6 of the Ni)", "energy_meV_per_magnetic_atom": 26}, {"order": "spins opposed in all of the Co–Ni3 pairs at 2.44 Å, none of the Ni3–Ni3 pairs at 3.31 Å and none at 3.68 Å (1.6 μB on Co and 0.5 to 0.8 μB on Ni)", "energy_meV_per_magnetic_atom": 116}]}, "ground_state": {"method": "r²SCAN", "program": "dft", "energy_above_hull_meV_per_atom": 29}, "notes_on_the_results": {"notes": ["By their coarse meshes of k-points, the list's energies can be several meV off.", "The polarisation is averaged over about 0.1 eV, and is negative since it favours the minority spin.", "This is the lowest state found from 18 collinear starts. The list's distances and energies, per Co or Ni atom, are from rougher runs with fewer k-points, on the structure relaxed from parallel spins. With the two compared states relaxed and with the full k-points, the best other state lies 26 meV per Co or Ni atom higher. The list leaves out further states, from +118 up."]}}